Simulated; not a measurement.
{"series": "recombinative desorption, as the crystal changes (reaction: H* + H* → H₂(g); face: (001)-2×1; cover of the other sites: none; site: facing atoms of two dimer rows)", "what_changes": "the crystal", "about": "These values are gathered from the members' own records, and the series may have further members that aren't given here. A pair of members is compared in the methods that have both. The methods disagree on it if two put it in opposite orders, each by more than any stated margin, and it's otherwise too close to tell if one is within that margin. Signs are counted likewise. A percentage is null where the mean size is within the margin. Agreement between methods doesn't show that they're right.", "quantities": [{"quantity": "the barrier from the lowest earlier minimum on the surface to the saddle, in eV", "methods_and_checks": ["Plane-wave PAW DFT on slabs in the DFT code, with no zero-point terms. A learned potential proposed the structures, r²SCAN+rVV10 converged them, and any other method is a single point on those. This sort of step missed our check against measurements. Against 6 measured barriers to the desorption of H₂ from Si, Ge and diamond, and of HCl and HBr from Ge, with zero-point terms added and the lowest of our mechanisms for each, r²SCAN+rVV10 was off by 0.33 eV on average (15% of their mean size), and too high in 4. On the same structures the error was 0.34 eV (15%) in HSE06-D3(BJ), 0.43 eV (19%) in rev-vdW-DF2, 0.49 eV (21%) in RPBE. Of 8 differences over 0.3 eV between those cases, r²SCAN+rVV10 had the right sign in 8, and was off by 0.63 eV (39%) on average. Most of the references rest on desorption peaks with an assumed prefactor, and are uncertain by about 15%. The largest misses, on diamond, are each for one mechanism. RPBE has no dispersion term, so can put a state that dispersion binds, as it does a large adsorbed molecule, far too high. The methods' agreement is therefore also counted without it."], "members": [{"member": "Ge, at facing atoms of two dimer rows (Ge–H and Ge–H)", "r²SCAN+rVV10": 1.86, "HSE06-D3(BJ)": 1.9, "rev-vdW-DF2": 1.49, "RPBE": 1.56}, {"member": "Si, at facing atoms of two dimer rows (Si–H and Si–H)", "note": "Its own record lists a doubt. In one of its states a bare dimer is flat, and the methods disagree on what that costs.", "r²SCAN+rVV10": 2.55, "HSE06-D3(BJ)": 2.54, "rev-vdW-DF2": 2.27, "RPBE": 2.35}], "agreement": {"margin": 0.03, "all methods but RPBE": {"on_each_member's_sign": {"agree": 2, "disagree": 0}, "on_each_pair's_order": {"agree": 1, "disagree": 0}}, "all methods": {"on_each_member's_sign": {"agree": 2, "disagree": 0}, "on_each_pair's_order": {"agree": 1, "disagree": 0}}, "HSE06-D3(BJ) against r²SCAN+rVV10": {"on_each_member's_sign": {"agree": 2, "disagree": 0}, "on_each_pair's_order": {"agree": 1, "disagree": 0}, "mean_difference": 0.015, "mean_absolute_difference_as_percent_of_the_mean_size": 1.1, "mean_absolute_difference_in_changes_between_members_as_percent_of_their_mean_size": 7.2}, "rev-vdW-DF2 against r²SCAN+rVV10": {"on_each_member's_sign": {"agree": 2, "disagree": 0}, "on_each_pair's_order": {"agree": 1, "disagree": 0}, "mean_difference": -0.325, "mean_absolute_difference_as_percent_of_the_mean_size": 14.7, "mean_absolute_difference_in_changes_between_members_as_percent_of_their_mean_size": 13.0}, "RPBE against r²SCAN+rVV10": {"on_each_member's_sign": {"agree": 2, "disagree": 0}, "on_each_pair's_order": {"agree": 1, "disagree": 0}, "mean_difference": -0.25, "mean_absolute_difference_as_percent_of_the_mean_size": 11.3, "mean_absolute_difference_in_changes_between_members_as_percent_of_their_mean_size": 14.5}}}, {"quantity": "the largest rise on the whole way from the reactants to the products, any desorption included, in eV", "methods_and_checks": ["Plane-wave PAW DFT on slabs in the DFT code, with no zero-point terms. A learned potential proposed the structures, r²SCAN+rVV10 converged them, and any other method is a single point on those. This sort of step missed our check against measurements. Against 6 measured barriers to the desorption of H₂ from Si, Ge and diamond, and of HCl and HBr from Ge, with zero-point terms added and the lowest of our mechanisms for each, r²SCAN+rVV10 was off by 0.33 eV on average (15% of their mean size), and too high in 4. On the same structures the error was 0.34 eV (15%) in HSE06-D3(BJ), 0.43 eV (19%) in rev-vdW-DF2, 0.49 eV (21%) in RPBE. Of 8 differences over 0.3 eV between those cases, r²SCAN+rVV10 had the right sign in 8, and was off by 0.63 eV (39%) on average. Most of the references rest on desorption peaks with an assumed prefactor, and are uncertain by about 15%. The largest misses, on diamond, are each for one mechanism. RPBE has no dispersion term, so can put a state that dispersion binds, as it does a large adsorbed molecule, far too high. The methods' agreement is therefore also counted without it."], "members": [{"member": "Ge, at facing atoms of two dimer rows (Ge–H and Ge–H)", "r²SCAN+rVV10": 1.86, "HSE06-D3(BJ)": 1.9, "rev-vdW-DF2": 1.49, "RPBE": 1.56}, {"member": "Si, at facing atoms of two dimer rows (Si–H and Si–H)", "note": "Its own record lists a doubt. In one of its states a bare dimer is flat, and the methods disagree on what that costs.", "r²SCAN+rVV10": 2.55, "HSE06-D3(BJ)": 2.54, "rev-vdW-DF2": 2.27, "RPBE": 2.35}], "agreement": {"margin": 0.03, "all methods but RPBE": {"on_each_member's_sign": {"agree": 2, "disagree": 0}, "on_each_pair's_order": {"agree": 1, "disagree": 0}}, "all methods": {"on_each_member's_sign": {"agree": 2, "disagree": 0}, "on_each_pair's_order": {"agree": 1, "disagree": 0}}, "HSE06-D3(BJ) against r²SCAN+rVV10": {"on_each_member's_sign": {"agree": 2, "disagree": 0}, "on_each_pair's_order": {"agree": 1, "disagree": 0}, "mean_difference": 0.015, "mean_absolute_difference_as_percent_of_the_mean_size": 1.1, "mean_absolute_difference_in_changes_between_members_as_percent_of_their_mean_size": 7.2}, "rev-vdW-DF2 against r²SCAN+rVV10": {"on_each_member's_sign": {"agree": 2, "disagree": 0}, "on_each_pair's_order": {"agree": 1, "disagree": 0}, "mean_difference": -0.325, "mean_absolute_difference_as_percent_of_the_mean_size": 14.7, "mean_absolute_difference_in_changes_between_members_as_percent_of_their_mean_size": 13.0}, "RPBE against r²SCAN+rVV10": {"on_each_member's_sign": {"agree": 2, "disagree": 0}, "on_each_pair's_order": {"agree": 1, "disagree": 0}, "mean_difference": -0.25, "mean_absolute_difference_as_percent_of_the_mean_size": 11.3, "mean_absolute_difference_in_changes_between_members_as_percent_of_their_mean_size": 14.5}}}, {"quantity": "the reaction energy, in eV", "methods_and_checks": ["Plane-wave PAW DFT on slabs in the DFT code, with no zero-point terms. A learned potential proposed the structures, r²SCAN+rVV10 converged them, and any other method is a single point on those. This sort of step missed our check against measurements. Against 6 measured barriers to the desorption of H₂ from Si, Ge and diamond, and of HCl and HBr from Ge, with zero-point terms added and the lowest of our mechanisms for each, r²SCAN+rVV10 was off by 0.33 eV on average (15% of their mean size), and too high in 4. On the same structures the error was 0.34 eV (15%) in HSE06-D3(BJ), 0.43 eV (19%) in rev-vdW-DF2, 0.49 eV (21%) in RPBE. Of 8 differences over 0.3 eV between those cases, r²SCAN+rVV10 had the right sign in 8, and was off by 0.63 eV (39%) on average. Most of the references rest on desorption peaks with an assumed prefactor, and are uncertain by about 15%. The largest misses, on diamond, are each for one mechanism. RPBE has no dispersion term, so can put a state that dispersion binds, as it does a large adsorbed molecule, far too high. The methods' agreement is therefore also counted without it."], "members": [{"member": "Ge, at facing atoms of two dimer rows (Ge–H and Ge–H)", "r²SCAN+rVV10": 0.84, "HSE06-D3(BJ)": 0.77, "rev-vdW-DF2": 0.48, "RPBE": 0.32}, {"member": "Si, at facing atoms of two dimer rows (Si–H and Si–H)", "note": "Its own record lists a doubt. In one of its states a bare dimer is flat, and the methods disagree on what that costs.", "r²SCAN+rVV10": 1.91, "HSE06-D3(BJ)": 1.79, "rev-vdW-DF2": 1.43, "RPBE": 1.29}], "agreement": {"margin": 0.03, "all methods but RPBE": {"on_each_member's_sign": {"agree": 2, "disagree": 0}, "on_each_pair's_order": {"agree": 1, "disagree": 0}}, "all methods": {"on_each_member's_sign": {"agree": 2, "disagree": 0}, "on_each_pair's_order": {"agree": 1, "disagree": 0}}, "HSE06-D3(BJ) against r²SCAN+rVV10": {"on_each_member's_sign": {"agree": 2, "disagree": 0}, "on_each_pair's_order": {"agree": 1, "disagree": 0}, "mean_difference": -0.095, "mean_absolute_difference_as_percent_of_the_mean_size": 6.9, "mean_absolute_difference_in_changes_between_members_as_percent_of_their_mean_size": 4.7}, "rev-vdW-DF2 against r²SCAN+rVV10": {"on_each_member's_sign": {"agree": 2, "disagree": 0}, "on_each_pair's_order": {"agree": 1, "disagree": 0}, "mean_difference": -0.42, "mean_absolute_difference_as_percent_of_the_mean_size": 30.5, "mean_absolute_difference_in_changes_between_members_as_percent_of_their_mean_size": 11.2}, "RPBE against r²SCAN+rVV10": {"on_each_member's_sign": {"agree": 2, "disagree": 0}, "on_each_pair's_order": {"agree": 1, "disagree": 0}, "mean_difference": -0.57, "mean_absolute_difference_as_percent_of_the_mean_size": 41.5, "mean_absolute_difference_in_changes_between_members_as_percent_of_their_mean_size": 9.3}}}]}